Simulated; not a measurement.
{"formula": "Ag2HgGeS4", "space_group": "Pc", "property": "doping limits", "method": {"name": "r²SCAN supercells of the charged native defects, at one k-point, corrected for their size, and set against HSE06's band edges", "program": "VASP 6.6.1, with our DFT code for the band edges and the permittivity, and pydefect 0.10.1 for the correction", "known_error": "Where two crystals' limits differed by 0.75 eV or more, the one with the lower value had reached the higher measured carrier density in 26 of 26 p-type pairs, mostly against three oxides, and 36 of 47 n-type ones, and in wide gaps the limits can be too hopeful by 0.7 eV or more."}, "notes": ["The limits are from vacancies of Ag, Hg, Ge and S; interstitial Ag, Hg, Ge and S; the antisites S on Ag, S on Hg, S on Ge, Ag on S, Hg on S, Hg on Ag, Ge on Ag, Ge on Hg, Ag on Hg, Hg on Ge and Ge on S. Of the sites of S, only three were calculated. Net charges are in brackets, with any spin. With its electrons paired, each is taken at its usual charges, or, if it has none, at growing charges of both signs, up to one that is too great for it, and beyond 4 only as far as its ions' full charges lead. Unpaired electrons are tried where one of those states has a level for them. A listed state needn't be the defect's stable one anywhere in the gap, and at a high charge may include carriers that the host traps beside it. The supercell has 48 atoms, and its images lie 9.6 Å apart. There, at one mean-value k-point, away from Γ, VASP relaxed 110 defect structures with PBEsol, and then, with r²SCAN, each defect's best at each charge that it held. A relaxation stops, often at its first step in the second functional, once it is predicted to gain under 4 meV more in the first or 8 meV in the second, and that gain is counted. One that runs out of steps may have up to 50 meV left. The size correction (after Kumagai and Oba) uses a static permittivity of 12.0 to 13.4 by axis.", "A limit is the Fermi level at which the first of these native defects costs nothing, and says nothing of whether a dopant dissolves or is shallow.", "The remaining notes are on the crystal's structure and ground state.", "r²SCAN puts Cu's and Ag's filled d levels too high, so such a compound's gap is typically 0.6 to 1.1 eV too narrow, and can close."], "structure": {"cell": {"a": 6.661, "b": 6.928, "c": 10.405, "beta": 129.46}, "sites": [["Ag", "2a", 0, 0.1512, 0], ["Ag", "2a", 0.2283, 0.317, 0.7537], ["Hg", "2a", 0.7211, 0.3116, 0.2383], ["Ge", "2a", 0.491, 0.1822, 0.4975], ["S", "2a", 0.1596, 0.1835, 0.5001], ["S", "2a", 0.3676, 0.3322, 0.267], ["S", "2a", 0.6081, 0.1179, 0.9922], ["S", "2a", 0.8278, 0.3295, 0.7285]], "relaxed_in": "r²SCAN", "starting_structure": "a calculated one from the Materials Project"}, "values": {"host_band_gap_eV": 1.54, "p_type_limit_above_valence_band_eV": 0.38, "n_type_limit_below_conduction_band_eV": 0.24, "growth_for_these_limits": "the best for each doping"}, "ground_state": {"method": "r²SCAN", "program": "our DFT code", "energy_above_hull_meV_per_atom": 0, "magnetic_order": "none"}, "notes_on_the_results": {"notes": ["Aligned by the mean electrostatic potential, HSE06's valence-band top lies 0.44 eV below r²SCAN's, and its conduction-band bottom 0.23 eV above r²SCAN's, whose gap is 0.86 eV with the supercell's settings. These values leave out spin–orbit coupling, which narrows the ground state's gap by 0.02 eV. The chemical potentials are bounded by the crystal's competing phases, calculated in our DFT code with r²SCAN at 0 K. Any lower form of its own formula is ignored.", "p-type limit: 0.38 eV, counted from the valence-band top into the gap. With the Fermi level there, Hg on Ag (+) costs nothing. This is in the growth that favours p-type doping most, with chemical potentials, counted from the elements at 0 K, of −0.28 eV for Ag, −0.62 eV for Hg, −1.21 eV for Ge and 0.00 eV for S, in equilibrium with elemental S, solid Ag₁₀Ge₃S₁₁ (structure by analogy) and solid Ag₂GeS₃ from the Materials Project. The limit depends on how stable solid Ag₁₀Ge₃S₁₁ really is, for which only a predicted structure was used.", "In that growth, with the Fermi level at the valence-band top, the formation energies, in the order in which the donors would pin it, are −0.38 eV for Hg on Ag (+), −0.41 eV for Ge on Hg (2+), −0.07 eV for interstitial Ag (+), −0.22 eV for Ge on Ag (3+), −0.02 eV for interstitial Hg (2+), 0.64 eV for Ag on S (3+), 0.48 eV for the S vacancy (2+), 0.51 eV for Ge on Ag (2+, spin 1/2), 0.56 eV for Hg on S (2+), 0.67 eV for interstitial Ge (2+), 0.47 eV for Ge on Hg (+, spin 1/2), 0.97 eV for S on Ge (2+), 1.12 eV for Ag on S (2+, spin 1/2), 0.61 eV for S on Ag (+), 0.81 eV for S on Hg (+, spin 1/2), 0.89 eV for Ge on Ag (+), 1.09 eV for Ag on S (+), 1.33 eV for Hg on S (+, spin 1/2), 1.46 eV for S on Ge (+, spin 1/2) and 1.53 eV for the S vacancy (+, spin 1/2). Where a defect costs more at a greater charge, by these energies it never takes that charge with the Fermi level in the gap. Hg on Ag (+) has 4 S at 2.53 to 2.62 Å, where Ag had 4 S at 2.51 to 2.57 Å.", "n-type limit: 0.24 eV, counted from the conduction-band bottom into the gap. With the Fermi level there, Ag on Hg (−) costs nothing. By HSE06's edges that is too near the edge to tell whether n-type doping is hindered. This is in the growth that favours n-type doping most, with chemical potentials, counted from the elements at 0 K, of −0.11 eV for Ag, 0.00 eV for Hg, −0.25 eV for Ge and −0.48 eV for S, in equilibrium with elemental Hg, solid HgS from the Materials Project and solid GeS₂ from the Materials Project.", "In that growth, with the Fermi level at the conduction-band bottom, the formation energies, in the order in which the acceptors would pin it, are −0.24 eV for Ag on Hg (−), −0.20 eV for the Ag vacancy (−), 0.13 eV for the Hg vacancy (2−), 0.84 eV for the S vacancy (2−), 1.10 eV for Hg on Ge (2−), 1.48 eV for Hg on S (2−), 3.01 eV for the Ge vacancy (4−), 1.66 eV for Ag on S (2−, spin 1/2), 0.91 eV for the S vacancy (−, spin 1/2), 1.83 eV for Ge on S (2−), 2.94 eV for the Ge vacancy (3−, spin 1/2), 3.00 eV for Hg on S (3−, spin 1/2), 2.21 eV for interstitial S (2−), 1.19 eV for Ag on S (−), 1.42 eV for the Hg vacancy (−, spin 1/2), 1.49 eV for Ge on S (−, spin 1/2), 1.55 eV for Hg on S (−, spin 1/2), 2.11 eV for Hg on Ge (−, spin 1/2) and 2.25 eV for interstitial S (−, spin 1/2). Where a defect costs more at a greater charge, by these energies it never takes that charge with the Fermi level in the gap. For Ag on S (3−) and Hg on S (4−) there is only a rough estimate from PBEsol, by which each would pin the Fermi level later. Ag on Hg (−) has 4 S at 2.49 to 2.56 Å, where Hg had 4 S at 2.54 to 2.61 Å.", "Interstitial Ge (4+), interstitial Ge (3+), S on Ag (3+), S on Ag (2+), S on Hg (4+), S on Hg (2+), S on Hg (3+), Hg on S (4+) and Hg on S (3+) are left out, since each doesn't hold that charge here, and takes electrons from the valence band or from distant atoms. Whether a defect holds a charge was tested only in PBEsol or r²SCAN, so a state that is left out might be held with the Fermi level between r²SCAN's band edge and HSE06's. The p-type limit lies beyond r²SCAN's own band edge, so such a state could pin the Fermi level sooner. A hole or an electron in a wide orbital that is made of a band's own states is taken to move with that band's edge from r²SCAN to HSE06. The formation energies above include that change, which is 0.44 eV for the Hg vacancy (−, spin 1/2), 0.23 eV for Hg on S (3−, spin 1/2) and 0.44 eV for Hg on Ge (−, spin 1/2)."]}, "run_times": {"this_property": ["Our DFT code, HSE06 single point with band energies (16 atoms, 54 k-points, bands at 1 k-point): 2.2 min on 32 vCPUs (AMD EPYC).", "Our DFT code, r²SCAN single point with band energies (16 atoms, 54 k-points, bands at 4 k-points): 20 s on 4 vCPUs (AMD EPYC 9R45).", "Our DFT code, r²SCAN DFPT Γ-point phonons, permittivity and Born charges with their ground state (16 atoms, 72 k-points, 294-point k-mesh for the density and further k-points of its own for the field's response): 9.4 min on 16 vCPUs (Intel Xeon).", "pydefect, finite-size charge corrections, 151 runs: 2 to 3 s each on 4 vCPUs, summing to 5.3 min.", "Its runs, timed or not, include those on the perfect crystal, and any on an element, but not those behind its hull of competing phases."]}}